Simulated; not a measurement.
{"formula": "KGeON", "space_group": "Pca2_1", "property": "Seebeck coefficient against doping and temperature", "of": {"carriers": "holes"}, "method": {"name": "Boltzmann equation at a constant relaxation time, on HSE06's bands with spin–orbit coupling, as our own script fitted them to its levels and r²SCAN's", "program": "The DFT code and BoltzTraP2 26.3.1", "known_error": "In our only tests with gaps over 1 eV in r²SCAN, on three oxides and TiCoSb, whose gaps reach 2.2 eV, it fell short of all 14 measured coefficients, typically by a third. Our checks add no k-points between the lines that a note describes, so a value can occasionally be off by several times what they show, above all where many bands cross near an edge, as in a supercell."}, "notes": ["Each mass is that of one parabolic band with as many holes and the same conductivity or Seebeck coefficient.", "The values without an axis are for grains of all orientations side by side.", "While one sign of carrier conducts, the coefficient depends on how the relaxation time changes with energy, and not on its length. The second set of values has scattering in proportion to the density of states, which in doped crystals missed measurements by more, nearly always falling short, and sometimes had the wrong sign.", "Doping only moves the Fermi level in the static crystal's bands, which is crude at 10²¹ per cm³. Phonon drag and polarons are left out, and whether the crystal can be so doped or so heated isn't calculated.", "The remaining notes are on the crystal's structure and ground state.", "The gap in r²SCAN is typically 20 to 30% too narrow, by our tests."], "caution": "Some of these results are doubtful; see the notes after them.", "structure": {"cell": {"a": 5.744, "b": 8.073, "c": 5.23}, "sites": [["K", "4a", 0.0461, 0.1372, 0], ["Ge", "4a", 0.091, 0.5949, 0.0302], ["O", "4a", 0.0295, 0.8044, 0.9964], ["N", "4a", 0.127, 0.5413, 0.3748]], "relaxed_in": "r²SCAN", "starting_structure": "a calculated one from the Materials Project"}, "values": {"net_doping_per_cm3": [1e+18, 1e+19, 1e+20, 1e+21], "seebeck_coefficient_microvolt_per_K": {"300 K": [645, 447, 254, 99], "600 K": [744, 546, 349, 168], "900 K": [793, 595, 397, 205]}, "seebeck_coefficient_with_scattering_by_density_of_states_microvolt_per_K": {"300 K": [592, 395, 203, 54], "600 K": [684, 486, 290, 112], "900 K": [738, 540, 342, 154]}, "seebeck_coefficient_by_axis_microvolt_per_K": {"a": {"300 K": [674, 476, 283, 124], "600 K": [777, 579, 382, 194], "900 K": [816, 618, 420, 223]}, "b": {"300 K": [613, 415, 222, 101], "600 K": [730, 532, 337, 167], "900 K": [787, 589, 392, 203]}, "c": {"300 K": [626, 428, 233, 61], "600 K": [700, 502, 304, 116], "900 K": [748, 549, 352, 160]}}, "conductivity_over_relaxation_time_1e18_per_ohm_m_s": {"300 K": [0.0093, 0.093, 0.9, 7.4], "600 K": [0.0075, 0.075, 0.74, 6.7], "900 K": [0.0063, 0.063, 0.62, 5.8]}, "conductivity_over_relaxation_time_by_axis_1e18_per_ohm_m_s": {"a": {"300 K": [0.011, 0.11, 1.1, 12], "600 K": [0.012, 0.12, 1.2, 12], "900 K": [0.012, 0.12, 1.2, 11]}, "b": {"300 K": [0.0028, 0.028, 0.26, 1.6], "600 K": [0.0019, 0.019, 0.18, 1.6], "900 K": [0.0015, 0.015, 0.15, 1.4]}, "c": {"300 K": [0.014, 0.14, 1.3, 8.4], "600 K": [0.0085, 0.085, 0.82, 6.2], "900 K": [0.0058, 0.057, 0.56, 4.6]}}, "fermi_level_below_the_valence_band_top_eV": {"300 K": [-0.13, -0.07, -0.01, 0.09], "600 K": [-0.32, -0.21, -0.08, 0.06], "900 K": [-0.54, -0.36, -0.18, 0.02]}, "conductivity_mass_in_electron_masses": {"300 K": [3.0, 3.0, 3.1, 3.8], "600 K": [3.8, 3.8, 3.8, 4.2], "900 K": [4.5, 4.5, 4.5, 4.9]}, "seebeck_mass_in_electron_masses": {"300 K": [3.2, 3.2, 3.2, 3.5], "600 K": [3.5, 3.5, 3.5, 3.6], "900 K": [3.4, 3.4, 3.4, 3.3]}, "highest_power_factor_over_relaxation_time_1e10_W_per_m_K2_s": {"300 K": 7.4, "600 K": 19, "900 K": 24}, "doping_at_that_power_factor_per_cm3": {"300 K": 4e+20, "600 K": 1e+21, "900 K": 1e+21}, "seebeck_coefficient_at_that_power_factor_microvolt_per_K": {"300 K": 145, "600 K": 168, "900 K": 205}, "gap_of_these_bands_eV": 4.47}, "ground_state": {"method": "r²SCAN", "program": "dft", "energy_above_hull_meV_per_atom": 0, "magnetic_order": "none"}, "notes_on_the_results": {"notes": ["The bands are r²SCAN's, corrected by a fit to HSE06's own levels at 38 k-points. Near the edges the fit misses a point that is left out of it by about 2 meV, on average.", "The bands have a gap of 4.47 eV, against a gap of 3.49 eV in r²SCAN with spin–orbit coupling.", "Within 0.3 eV of their top, the valence bands have maxima at Γ (one valley) and at Γ (one valley, 0.11 eV lower).", "The sums count the calculated bands' states within 1.2 eV of the band edges, with BoltzTraP2's limit on the Fermi function's argument (fd._FD_XMAX) set to 60. For the second set, our script finds the mean squared velocity at each energy in bins of 0.005 meV, on up to eight randomly shifted k-meshes.", "BoltzTraP2 interpolated the bands from 337 k-points that symmetry leaves distinct, and misses further points near the edges by about 1 meV. The crystal's lattice planes lie up to 8.1 Å apart, so each k-point near a band edge was put on a line of 12 across the zone, at right angles to those planes. As a check, the sums were repeated with lines of half as many, and with a Fourier series that is smoother from one line to the next, each time with other random shifts. That changes the given tables of Seebeck coefficients and conductivities by 1% or less, with a coefficient's size taken as at least 86 μV/K and at most 500.", "The highest power factor is sought among the dopings of 10¹⁷ to 10²¹ per cm³ that give the coefficient the carriers' own sign, and leave the Fermi level within 0.5 eV of the gap. At 600 and 900 K it is still rising at one of those limits."]}, "run_times": {"this_property": ["r²SCAN+SOC single point with band energies, 5 runs (16 atoms, 36 k-points): from 10 s (bands at 8 k-points) to 26 s (bands at 60 k-points) on 16 vCPUs (AMD EPYC), summing to 90 s.", "Gaussian-process model of a hybrid's correction to the bands, 3 runs: 1 to 2 s each on 4 vCPUs (AMD EPYC), summing to 4 s.", "HSE06+SOC single point with band energies, 2 runs (16 atoms, 18 k-points, light settings): 2.0 min (bands at 12 k-points) and 4.3 min (bands at 18 k-points) on 16 vCPUs.", "r²SCAN+SOC single point with band energies, 2 runs (16 atoms, 36 k-points): 55 s (bands at 112 k-points) and 72 s (bands at 113 k-points) on 16 vCPUs (Intel Xeon).", "BoltzTraP2, band interpolation and Boltzmann transport, 3 runs (16 atoms, 20 bands): from 23 s to 26 s (both of those: 337 irreducible k-points) on 4 vCPUs (AMD EPYC), summing to 73 s.", "BoltzTraP2, band interpolation and search for valleys (16 atoms, 20 bands, 118 irreducible k-points): 3 s on 4 vCPUs (AMD EPYC).", "Together these used 2.7 vCPU-hours."]}}